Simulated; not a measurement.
{"formula": "IrS2", "space_group": "Pnma", "property": "self-trapping of a carrier as a small polaron", "of": {"carrier": "hole"}, "method": {"name": "r²SCAN supercell at one k-point, searched from several distortions in PBEsol, with the carrier's self-interaction avoided by taking its energy from an orbital of the distorted, neutral cell and its forces from a run with a twentieth of it", "program": "VASP 6.6.1, with our DFT code for the permittivities", "known_error": "In 34 cases in oxides and halides, of which only three were free holes, it agreed with measurement on whether a carrier traps itself."}, "notes": ["Only a few of the crystal's bonds and sites were distorted, so a trap elsewhere isn't ruled out.", "The values leave out spin–orbit coupling."], "caution": "The crystal's structure or ground state is in some doubt; see the notes after the results.", "structure": {"cell": {"a": 19.949, "b": 3.58, "c": 5.655}, "sites": [["Ir", "4c", 0.0773, 0.25, 0.0733], ["Ir", "4c", 0.3038, 0.25, 0.0588], ["S", "4c", 0.1237, 0.25, 0.4531], ["S", "4c", 0.2633, 0.25, 0.6792], ["S", "4c", 0.3591, 0.25, 0.4366], ["S", "4c", 0.4914, 0.25, 0.723]], "relaxed_in": "r²SCAN", "starting_structure": "a measured one from the Crystallography Open Database"}, "values": {"trapping_energy_eV": 0.0}, "ground_state": {"method": "r²SCAN", "program": "our DFT code", "energy_above_hull_meV_per_atom": 0, "magnetic_order": "none"}, "notes_on_the_results": {"notes": ["The supercell has 96 atoms, and its images lie 9.1 Å apart. In that cell, at one mean-value k-point, away from Γ, VASP relaxed six starting distortions with PBEsol, in which none bound the hole, and then the likeliest of them with r²SCAN. In r²SCAN, at that k-point, the undistorted cell's highest filled orbital is 52% on Ir and 48% on S, counting only what lies within spheres about the atoms.", "No self-trapped hole was found. From the likeliest starting structure it spread too far to count as localised in both functionals, even when the forces that it exerts on the atoms were artificially increased. So the trapping energy is given as 0. A large polaron, wider than the cell, isn't ruled out.", "A starting distortion around a single atom was calculated for Ir and S. A lower state may have been missed, since the starting structures covered one of the four sites of S. Much of the valence-band top lies on Ir.", "The remaining notes are on the crystal's structure and ground state.", "Only estimates put some other structures of this formula higher, so one may still be lower. They rest partly on stored DFT results in our DFT code's r²SCAN, and partly on a structure that a learned potential relaxed, and DFT didn't.", "At its size, the gap in r²SCAN is typically 20 to 40% too narrow, by our tests, and can be under half the real one."]}, "run_times": {"this_property": ["Our DFT code, r²SCAN single point (24 atoms, 24 k-points): 14 s on 4 vCPUs (AMD EPYC).", "Our DFT code, r²SCAN DFPT Γ-point phonons, permittivity and Born charges with their ground state (24 atoms, 96 k-points, further k-points of its own for the field's response): 4.4 min on 16 vCPUs (AMD EPYC)."]}}